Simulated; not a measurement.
{"formula": "NaLi2US4", "space_group": "I-4m2", "property": "effective masses", "method": {"name": "r²SCAN without spin–orbit coupling or phonons, as the bare bands' conductivity masses, averaged over each edge's carriers at 300 K", "program": "The DFT code and BoltzTraP2 26.3.1"}, "notes": ["A carrier's mass is the harmonic mean over directions.", "The distance to the next band is the least at one k-point, among the states within 0.1 eV of the edge.", "The masses are averaged over magnetic domains.", "The moments are held in their order, which a real crystal may have lost at 300 K. Another order, even of nearly the same energy, can halve or double a heavy mass.", "Values are capped at 50 mₑ. A heavier mass is only rough, and the interpolation's noise can make it far too light.", "In reality an actinide's 5f bands are much changed by spin–orbit coupling and by correlation, which are left out, so the figures for any edge that is made of them are only a rough guide.", "The remaining notes are on the crystal's structure and ground state.", "A partly filled 5f shell has several states in r²SCAN, and a calculation can end in one that is up to 0.1 eV per atom above the lowest, with another gap and another ranking of the magnetic orders.", "The ground state's moments on uranium are the spins alone, without the orbital moments that spin–orbit coupling brings. The real moments on uranium, and their order, may be quite different, or they may vanish.", "r²SCAN puts the filled 5f levels of uranium too high and the empty ones too low, so the real gap may be much wider than r²SCAN's.", "With spin–orbit coupling a gap in r²SCAN is usually too narrow, so it needn't be nearer the real one than the gap without.", "r²SCAN can choose the wrong magnetic order, or give one to a crystal that really has none."], "caution": "Some of these results are doubtful; see the notes after them.", "values": {"electron_mass_mₑ": 6.1, "electron_masses_by_direction_mₑ": {"in the ab plane": 4.3, "along c": 37}, "electron_density_of_states_mass_mₑ": 13, "effective_density_of_conduction_states_at_300_K_per_cm3": 1.2e+21, "distance_to_the_next_conduction_band_of_its_spin_eV": 0.0, "hole_mass_mₑ": "over 50", "hole_masses_by_direction_mₑ": {"in the ab plane": "over 50", "along c": "over 50"}, "hole_density_of_states_mass_mₑ": 33, "effective_density_of_valence_states_at_300_K_per_cm3": 4.7e+21, "distance_to_the_next_valence_band_of_its_spin_eV": 0.15}, "structure": {"cell": {"a": 5.416, "c": 10.893}, "sites": [["Na", "2a", 0, 0, 0], ["Li", "2b", 0, 0, 0.5], ["Li", "2c", 0, 0.5, 0.25], ["U", "2d", 0, 0.5, 0.75], ["S", "4e", 0, 0, 0.2583], ["S", "4f", 0, 0.5, 0.5204]], "relaxed_in": "r²SCAN", "starting_structure": "a calculated one from the Alexandria database"}, "ground_state": {"method": "r²SCAN", "program": "dft", "energy_above_hull_meV_per_atom": 42, "magnetic_order": "antiferromagnetic"}, "notes_on_the_results": {"notes": ["Holes: 2200 mₑ in the ab plane and 780 along c, with a harmonic mean of 1400. Their density-of-states mass, with all bands and valleys, is 32.7 mₑ. At the edge's own wavevector, the next band of its spin lies 0.20 eV lower. Among the states within 0.1 eV of the edge, that vertical distance falls to about 0.15 eV.", "The gap of these bands, 1.14 eV, is well under HSE06's, 2.26, so their edges may be other states than the real ones, or have other shapes.", "The magnetic cell is twice as large as the crystal's primitive cell. That folds the bands, so the next band can be the same one, brought from another wavevector."], "on_the_method": {"known_error": "We have no test on magnets or on bands as narrow as its electrons' and holes', whose masses depend strongly on the functional, and whose real carriers often hop as small polarons."}}, "run_times": {"this_property": ["r²SCAN single point with band energies, 6 runs (16 atoms, 128 k-points, spin-polarised): from 16 s (bands at 1 k-point) to 2.1 min (bands at 320 k-points) on 16 vCPUs (Intel Xeon), summing to 5.5 min.", "BoltzTraP2, band interpolation and Boltzmann transport (16 atoms, 14 bands, 510 irreducible k-points): 10 s on 4 vCPUs (AMD EPYC).", "Together these used 89 vCPU-minutes."]}}